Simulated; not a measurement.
{"subject": "Diffusion of one Co adatom on Au(111) under 3% of biaxial compression", "series": ["Adatoms on Au(111) under 3% of biaxial compression, in which the adatom changes", "Co adatoms on Au(111), under strain, in which the biaxial strain changes"], "substrate": "The cell has Au₆₄ and one adatom, in 11.25 × 11.25 Å at 60°, and is 22.6 Å high. It was cut from the fcc crystal (a = 4.101 Å in r²SCAN+rVV10), with close-packed rows along x, and its lowest 32 atoms are held. The clean slab was relaxed in each semilocal method, also from one random shake, which found nothing lower by over 0.02 eV. No other reconstruction was tried, whatever the real face does.", "method": {"r²SCAN+rVV10": "Plane-wave PAW in the DFT code, with a cutoff of 510 eV (the middle of a smooth one), 3 × 3 k-points centred on Γ, Gaussian smearing of 0.15 eV extrapolated to zero, and a dipole correction. Spin is collinear, with a free moment. Each site and saddle is converged to 0.03 eV/Å on DFT's own forces, and each saddle's DFT curvature along its path is negative or nearly zero, unless a doubt says otherwise. Forces had an SCF tolerance of 1e-6 eV an atom, which is looser than the default. Each energy had the default, and the program's search for lower electronic states.", "PBEsol": "Converged in the same way at its own lattice constant (-0.4%), with a cutoff of 420 eV. Its points began at r²SCAN+rVV10's, and it had no search of its own for other sites or paths.", "RPBE": "Converged in the same way at its own lattice constant (+2.4%), with a cutoff of 420 eV. Its points began at r²SCAN+rVV10's, and it had no search of its own for other sites or paths.", "search": "The learned potential PET-OMat-S v1.0.0, corrected to this case's 25 r²SCAN+rVV10 points, proposed the structures. From 6 unlike places it found 2 sites and traced 1 path between sites, and 6 exchanges with one surface atom, of which DFT followed the lowest if it came within about 0.6 eV of the hops. Every energy here is DFT's, but which sites a saddle joins, and the stability of each point in other directions, rest on that corrected potential. An exchange that DFT didn't follow can still end far below the adatom's lowest site.", "left_out": "The energies have no zero-point or thermal part, and no spin–orbit coupling. The cell is neutral, and the surface has no defects but those named."}, "known_errors": ["No measurement on a strained, capped, alloyed or partly covered metal was compared. Against 87 measured barriers on flat faces, mostly of metals, r²SCAN+rVV10's median error is 26% (0.08 eV), more often too high than too low, which misses our mark of 20%. Between cases that share an adatom or a substrate and differ by over 0.1 eV, it has the right order in 169 of 186 pairs, with a mean error of 47% of the mean difference. The measurements have errors too, and those of different laboratories sometimes differ severalfold. On the 67 that all three have, the median errors are 25% in r²SCAN+rVV10, 26% in PBEsol and 19% in RPBE.", "Against 26 measured adsorption energies of metal atoms, nearly all on metals, r²SCAN+rVV10's median error is 26% (0.53 eV; always guessing the measured median gives 15%), and it binds too strongly in 21. That misses our mark of 10%.", "A harder search from other starts, begun on another potential, was made for 24 random cases of this sort. It changed none of 31 barriers by over 0.03 eV, and 2 more had a value in only one of the searches. Rearranged structures are only met by chance, and it met one over 0.1 eV below the usual search's lowest in 1 of those cases. In one its lowest site was 1.6 eV (20%) higher.", "In 15 random cases on flat metals, two more layers with a finer k-mesh and more vacuum changed barriers by a mean of 0.01 eV (2% of their mean size) and at most 0.03 eV, and adsorption energies by a mean of 0.04 eV (1% or less of their mean size) and at most 0.14 eV. In 1 case the larger cell gave no barrier. In one more the two cells' lowest sites were unlike structures, 2.8 eV apart.", "In 11 random cases on flat metals, a wider cell changed barriers by a mean of 0.01 eV (3% of their mean size) and at most 0.07 eV, and adsorption energies by a mean of 0.04 eV (1% of their mean size) and at most 0.11 eV. In one more the two cells' lowest sites were unlike structures, 1.1 eV apart."], "meanings": "An adsorption energy is from the clean slab and the free atom, and is negative where the atom binds. A barrier for hopping is the highest saddle on the lowest route that was found from the adatom's lowest site to a copy of it, less that site's energy. A structure counts as rearranged, and not as a site, if an atom of the slab has left its place, or if the adatom lies over 2 Å below where it would touch the slab from above (by covalent radii).", "energies_eV": {"barrier for hopping, in the easiest direction": {"r²SCAN+rVV10": 0.037, "PBEsol": 0.079, "RPBE": 0.007}, "adsorption energy": {"r²SCAN+rVV10": -3.062, "PBEsol": -3.203, "RPBE": -2.308}}, "agreement_between_methods": ["The barrier for hopping spans 0.072 eV among these 3 methods, or 176% of their mean size.", "The adsorption energy spans 0.895 eV among these 3 methods, or 31% of their mean size.", "They agree on the sign of each energy that more than one of them gives."], "rates_per_second": {"about": "At 25, 100, 250 and 400 °C, for crossing one copy of that saddle from the site that its barrier counts from, by transition-state theory with no tunnelling or recrossing. Every method takes r²SCAN+rVV10's prefactors, which treat the adatom alone, on a held slab, as a quantum harmonic oscillator. The prefactors haven't been checked against measurements, and an error of 0.1 eV in a barrier changes a rate 49-fold at 25 °C and 5.6-fold at 400 °C.", "hopping, in the easiest direction": {"prefactor": "2.5e12, 2.5e12, 2.5e12, 2.5e12 (from vibrations of 3.2, 3.3 and 6.0 THz at the site, and 4.2 and 6.0 THz across the saddle)", "note": "The barrier is under 3 kT from 25 °C in r²SCAN+rVV10 and RPBE, and from 100 °C in PBEsol. The motion is then no longer by separate hops, and the rate is only a scale.", "r²SCAN+rVV10": "6.0e11, 7.9e11, 1.1e12, 1.3e12", "PBEsol": "1.2e11, 2.2e11, 4.3e11, 6.4e11", "RPBE": "1.9e12, 2.0e12, 2.1e12, 2.2e12", "fastest_over_slowest": "16, 9.4, 4.9, 3.5"}}, "routes_in_r²SCAN+rVV10": {"barrier for hopping, in the easiest direction": "Routes of this height span the whole plane. On the corrected potential one of them has 2 moves, of 1.6 and 1.6 Å, and advances by (1.4, -2.4) Å."}, "sites_and_saddles_in_r²SCAN+rVV10": {"lowest site": {"place": "an fcc hollow (above no atom of the second layer)", "nearest_neighbours_A": "3 Au at 2.52", "height_over_the_clean_slab's_outermost_atom_A": 1.86, "most_displaced_atom_of_the_slab": "Au, by 0.06 Å", "adatom's_Bader_charge_e": 0.52, "adatom's_Hirshfeld_moment_muB": 2.19, "cell's_moment_muB": 2.34, "change_in_the_work_function_eV": -0.6, "atoms_around_the_adatom_A": "Co 0.00 0.00 0.00; Au 1.45 -0.84 -1.88; Au -0.01 1.68 -1.87; Au -1.46 -0.84 -1.87; Au 2.82 1.63 -1.82; Au -0.01 -3.26 -1.82; Au -2.83 1.63 -1.82"}, "saddle of the hop": {"energy_over_the_lowest_site_eV": 0.037, "place": "a bridge", "nearest_neighbours_A": "2 Au at 2.48, 1 Au at 2.77, 1 Au at 2.87", "height_over_the_clean_slab's_outermost_atom_A": 1.8, "most_displaced_atom_of_the_slab": "Au, by 0.27 Å", "adatom's_Bader_charge_e": 0.53, "adatom's_Hirshfeld_moment_muB": 2.2, "cell's_moment_muB": 2.37, "change_in_the_work_function_eV": -0.53, "adatom's_rough_share_of_the_motion_along_the_path": 0.86, "atoms_around_the_adatom_A": "Co 0.00 0.00 0.00; Au 0.70 1.35 -1.95; Au -0.83 -1.28 -1.95; Au 2.00 -1.15 -1.54; Au -2.11 1.21 -1.53; Au 3.49 1.26 -1.78; Au 0.66 -3.66 -1.78; Au -0.77 3.72 -1.76; Au -3.61 -1.19 -1.76"}, "other site 1": {"energy_over_the_lowest_site_eV": 0.013, "place": "an hcp hollow (above an atom of the second layer)", "nearest_neighbours_A": "3 Au at 2.52", "height_over_the_clean_slab's_outermost_atom_A": 1.87, "most_displaced_atom_of_the_slab": "Au, by 0.06 Å", "adatom's_Bader_charge_e": 0.52, "adatom's_Hirshfeld_moment_muB": 2.19, "cell's_moment_muB": 2.36, "change_in_the_work_function_eV": -0.6, "atoms_around_the_adatom_A": "Co 0.00 0.00 0.00; Au 1.45 0.84 -1.88; Au -1.46 0.84 -1.88; Au 0.00 -1.68 -1.88; Au 0.00 3.26 -1.82; Au 2.82 -1.63 -1.82; Au -2.82 -1.63 -1.82"}}, "clean_surface": {"work_function_eV": {"r²SCAN+rVV10": 5.29, "PBEsol": 5.27, "RPBE": 5.06}, "top_layer's_d_band_centre_from_the_Fermi_level_eV": {"r²SCAN+rVV10": {"Au": -3.7}}}, "free_atom": {"moment_muB": {"r²SCAN+rVV10": 3.0, "PBEsol": 3.0, "RPBE": 3.0}}, "run_times": ["r²SCAN+rVV10 relaxation of a bulk metal in the DFT code (1 atoms): 8 s on 8 vCPUs (AMD EPYC).", "r²SCAN+rVV10 relaxation of a clean slab (64 atoms): 347 s on 16 vCPUs (AMD EPYC).", "search for sites and paths on the learned potential PET-OMat-S v1.0.0 (65 atoms): 179 s on 8 vCPUs (AMD EPYC).", "r²SCAN+rVV10 single points that steer the search in the DFT code, 5 runs (65 atoms): 609 to 2,702 s each on 16 vCPUs (AMD EPYC, Intel Xeon Platinum 8259CL).", "search for sites and paths on the learned potential PET-OMat-S v1.0.0, corrected to the DFT points so far, 3 runs (65 atoms): 133 to 226 s each on 8 vCPUs (AMD EPYC, Intel Xeon).", "r²SCAN+rVV10 points that settle a minimum, and its search for lower states, in the DFT code, 2 runs (65 atoms): 644 to 922 s each on 16 vCPUs (AMD EPYC, Intel Xeon).", "r²SCAN+rVV10 points that settle a saddle, and its search for lower states, in the DFT code, 2 runs (65 atoms): 3,939 to 4,418 s each on 16 vCPUs (Intel Xeon).", "r²SCAN+rVV10 single point of a clean slab, with the search for lower states, in the DFT code (64 atoms): 465 s on 16 vCPUs (AMD EPYC).", "r²SCAN+rVV10 states of a free atom in the DFT code (1 atoms): 152 s on 8 vCPUs (AMD EPYC).", "r²SCAN+rVV10 single points for the adatom's vibrations in the DFT code, 2 runs (65 atoms): 1,778 to 3,672 s each on 16 vCPUs (AMD EPYC, Intel Xeon).", "PBEsol relaxation of a bulk metal in the DFT code (1 atoms): 7 s on 8 vCPUs (AMD EPYC).", "PBEsol relaxation of a clean slab, 2 runs (64 atoms): 80 to 748 s each on 16 vCPUs (Intel Xeon).", "PBEsol single point of a clean slab, with the search for lower states, in the DFT code (64 atoms): 280 s on 16 vCPUs (AMD EPYC).", "PBEsol states of a free atom in the DFT code (1 atoms): 26 s on 8 vCPUs (AMD EPYC).", "PBEsol points that settle a minimum, and its search for lower states, in the DFT code, 2 runs (65 atoms): 381 to 764 s each on 16 vCPUs (Intel Xeon).", "PBEsol points that settle a saddle, and its search for lower states, in the DFT code (65 atoms): 1,569 s on 16 vCPUs (Intel Xeon).", "RPBE relaxation of a bulk metal in the DFT code (1 atoms): 7 s on 8 vCPUs (AMD EPYC).", "RPBE relaxation of a clean slab, 2 runs (64 atoms): 30 to 313 s each on 16 vCPUs (Intel Xeon).", "RPBE single point of a clean slab, with the search for lower states, in the DFT code (64 atoms): 246 s on 16 vCPUs (Intel Xeon).", "RPBE states of a free atom in the DFT code (1 atoms): 30 s on 8 vCPUs (AMD EPYC).", "RPBE points that settle a minimum, and its search for lower states, in the DFT code, 2 runs (65 atoms): 368 to 415 s each on 16 vCPUs (AMD EPYC, Intel Xeon).", "RPBE points that settle a saddle, and its search for lower states, in the DFT code (65 atoms): 1,327 s on 16 vCPUs (Intel Xeon)."]}